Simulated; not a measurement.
{"formula": "Al5C3N", "space_group": "P6_3/mmc", "property": "phonon spectrum", "method": {"name": "harmonic phonons by finite displacements in r²SCAN", "program": "The DFT code for the forces and phonopy 4.13 for the interpolation, with our own scripts for the force constants and sums", "known_error": "In our tests of r²SCAN on insulators without moments, the highest optical frequency at Γ, without any longitudinal shift, was typically 1.3% from the measured one (91 crystals) and the entropy at 298 K 1.2% (62), with nine in ten within about 6 and 4%, but one soft polar mode was 30% too low."}, "notes": ["The force constants are from frozen waves at 8 distinct wavevectors, on a superlattice that is at least 11 Å across.", "The LO–TO splitting is from Born charges and ε∞ found by perturbation theory with r²SCAN.", "The optical frequencies at Γ are without the shift of the longitudinal modes.", "The sums over the modes are given whether or not the crystal survives to each temperature, and leave out anharmonicity and thermal expansion.", "An instability between the calculated wavevectors could be missed, as could a weak one to a uniform strain.", "The Debye temperature is that of a Debye spectrum with the same mean frequency, and can lie far from the usual one, which rests on the sound waves.", "The dispersion's lines are in the reciprocal axes of the conventional cell, and run from Γ up to the wave that doubles the primitive cell. A point with * is interpolated, which is least sure for the lowest branches, and can make a real mode imaginary. At ζ = 0 the longitudinal modes have their shift for that direction.", "The remaining notes are on the crystal's structure and ground state.", "A measured crystal that otherwise matches it is reported with a distortion to a lower symmetry, which the calculated one lacks.", "The gap in r²SCAN is typically 20 to 30% too narrow, by our tests."], "values": {"has_imaginary_modes": false, "highest_frequency_cm-1": 893, "optical_frequencies_at_gamma_cm-1": [91, 91, 112, 112, 165, 166, 168, 168, 204, 204, 226, 228, 228, 279, 279, 288, 288, 300, 300, 304, 304, 317, 355, 389, 408, 434, 434, 434, 434, 508, 520, 531, 619, 647, 647, 647, 647, 659, 758, 758, 758, 758, 759, 759, 760, 760, 786, 806, 848, 859, 860], "highest_longitudinal_frequency_at_gamma_cm-1": 893, "frequencies_at_zone_boundary_cm-1": {"A": [52, 52, 52, 52, 84, 84, 145, 145, 145, 145, 218, 218, 218, 218, 240, 240, 283, 283, 283, 283, 302, 302, 302, 302, 346, 346, 397, 397, 434, 434, 434, 434, 515, 515, 618, 618, 647, 647, 647, 647, 758, 758, 758, 758, 760, 760, 760, 760, 786, 786, 849, 849, 859, 859], "M": [133, 162, 181, 199, 215, 232, 254, 256, 258, 261, 267, 292, 293, 305, 311, 318, 344, 361, 371, 382, 382, 382, 434, 462, 465, 465, 470, 471, 501, 528, 552, 554, 557, 563, 585, 604, 609, 629, 629, 644, 649, 656, 735, 739, 759, 760, 760, 761, 767, 768, 790, 793, 798, 800], "L": [146, 146, 187, 187, 234, 234, 244, 244, 261, 261, 283, 283, 297, 297, 315, 315, 351, 351, 378, 378, 382, 382, 450, 450, 465, 465, 466, 466, 517, 517, 551, 551, 564, 564, 590, 590, 629, 629, 629, 629, 654, 654, 737, 737, 759, 759, 761, 761, 768, 768, 792, 792, 799, 799]}, "dispersion_cm-1": {"(ζ, 0, 0)": {"ζ = 0": [0, 0, 0, 91, 91, 112, 112, 165, 166, 168, 171, 204, 204, 226, 228, 228, 279, 279, 288, 288, 300, 300, 304, 304, 317, 355, 389, 408, 434, 434, 434, 508, 514, 520, 531, 619, 647, 647, 647, 659, 670, 758, 758, 758, 758, 759, 760, 760, 786, 806, 848, 859, 860, 893], "ζ = 1/4*": [136, 144, 147, 172, 179, 181, 195, 219, 221, 236, 256, 260, 282, 285, 291, 295, 305, 330, 337, 347, 348, 360, 380, 381, 402, 402, 405, 448, 457, 469, 469, 488, 529, 541, 555, 584, 587, 638, 640, 641, 641, 672, 755, 762, 763, 763, 764, 776, 792, 811, 835, 846, 865, 870], "ζ = 1/2": [133, 162, 181, 199, 215, 232, 254, 256, 258, 261, 267, 292, 293, 305, 311, 318, 344, 361, 371, 382, 382, 382, 434, 462, 465, 465, 470, 471, 501, 528, 552, 554, 557, 563, 585, 604, 609, 629, 629, 644, 649, 656, 735, 739, 759, 760, 760, 761, 767, 768, 790, 793, 798, 800]}, "(ζ, ζ, 0)": {"ζ = 0": [0, 0, 0, 91, 91, 112, 112, 165, 166, 168, 171, 204, 204, 226, 228, 228, 279, 279, 288, 288, 300, 300, 304, 304, 317, 355, 389, 408, 434, 434, 434, 508, 514, 520, 531, 619, 647, 647, 647, 659, 670, 758, 758, 758, 758, 759, 760, 760, 786, 806, 848, 859, 860, 893], "ζ = 1/3": [139, 139, 224, 227, 228, 228, 255, 255, 293, 300, 312, 312, 325, 345, 355, 355, 370, 370, 404, 404, 407, 434, 449, 462, 463, 463, 490, 490, 528, 528, 539, 543, 563, 563, 589, 589, 593, 593, 615, 615, 656, 656, 725, 725, 750, 753, 753, 755, 757, 757, 810, 810, 813, 813], "ζ = 1/2": [133, 162, 181, 199, 215, 232, 254, 256, 258, 261, 267, 292, 293, 305, 311, 318, 344, 361, 371, 382, 382, 382, 434, 462, 465, 465, 470, 471, 501, 528, 552, 554, 557, 563, 585, 604, 609, 629, 629, 644, 649, 656, 735, 739, 759, 760, 760, 761, 767, 768, 790, 793, 798, 800]}, "(0, 0, ζ)": {"ζ = 0": [0, 0, 0, 91, 91, 112, 112, 165, 166, 168, 168, 204, 204, 228, 228, 279, 279, 288, 288, 292, 300, 300, 304, 304, 317, 355, 389, 408, 434, 434, 434, 434, 508, 520, 617, 619, 647, 647, 647, 647, 758, 758, 758, 758, 759, 759, 760, 760, 785, 786, 848, 850, 859, 860], "ζ = 1/4*": [26, 26, 42, 76, 76, 126, 126, 126, 161, 161, 204, 209, 209, 225, 225, 272, 280, 280, 286, 286, 301, 301, 303, 303, 331, 353, 391, 404, 434, 434, 434, 434, 510, 519, 618, 619, 647, 647, 647, 647, 758, 758, 758, 758, 759, 759, 760, 760, 785, 786, 848, 849, 859, 860], "ζ = 1/2": [52, 52, 52, 52, 84, 84, 145, 145, 145, 145, 218, 218, 218, 218, 240, 240, 283, 283, 283, 283, 302, 302, 302, 302, 346, 346, 397, 397, 434, 434, 434, 434, 515, 515, 618, 618, 647, 647, 647, 647, 758, 758, 758, 758, 760, 760, 760, 760, 786, 786, 849, 849, 859, 859]}}, "density_of_states": {"bin_width_cm-1": 50, "percent_of_modes": [0, 0, 4, 4, 9, 9, 8, 9, 5, 8, 6, 6, 7, 3, 2, 12, 6, 2]}, "mean_frequency_cm-1": 481, "mean_frequency_by_element_cm-1": {"Al": 372, "C": 625, "N": 593}, "debye_temperature_of_the_mean_frequency_K": 922, "widest_gap_cm-1": 0, "zero_point_energy_meV_per_atom": 89.4, "vibrational_free_energy_meV_per_atom": {"50 K": 89, "100 K": 89, "200 K": 85, "298 K": 75, "600 K": 14, "1000 K": -119}, "vibrational_entropy_J_per_K_mol_atoms": {"50 K": 0.2, "100 K": 1.7, "200 K": 6.8, "298 K": 12.3, "600 K": 25.9, "1000 K": 37.6}, "isochoric_heat_capacity_J_per_K_mol_atoms": {"50 K": 0.8, "100 K": 4.1, "200 K": 11.3, "298 K": 16.2, "600 K": 22.0, "1000 K": 23.8}, "isochoric_specific_heat_at_298_K_J_per_g_K": 0.787, "mean_on_site_force_constant_N_per_m": {"Al": 267, "C": 302, "N": 308}, "rms_displacement_along_one_axis_at_298_K_Å": {"Al": 0.065, "C": 0.063, "N": 0.059}, "rms_displacement_along_one_axis_at_0_K_Å": {"Al": 0.046, "C": 0.051, "N": 0.048}, "rms_displacement_by_axis_at_298_K_Å": {"Al": {"c": 0.07, "perpendicular to c": 0.063}, "C": {"c": 0.066, "perpendicular to c": 0.061}, "N": {"c": 0.056, "perpendicular to c": 0.06}}}, "measured": ["Measured on Al5C3N (P63mc): highest zone-centre phonon 855 cm⁻¹ (powder, Raman backscattering)."], "structure": {"cell": {"a": 3.328, "c": 20.805}, "sites": [["Al", "2c", "1/3", "2/3", 0.25], ["Al", "4e", 0, 0, 0.1541], ["Al", "4f", "1/3", "2/3", 0.0479], ["C", "2a", 0, 0, 0], ["C", "4f", "1/3", "2/3", 0.1401], ["N", "2b", 0, 0, 0.25]], "relaxed_in": "r²SCAN", "starting_structure": "a calculated one from the Alexandria database"}, "ground_state": {"method": "r²SCAN", "program": "dft", "energy_above_hull_meV_per_atom": 47, "magnetic_order": "none"}, "notes_on_the_results": {"notes": ["The zone's boundary is listed only where a wave doubles the cell. The softest mode there has 73% of its kinetic energy on Al and 19% on C, and moves the atoms mostly perpendicular to c.", "The spectrum has no gap wider than 6 cm⁻¹."]}, "run_times": {"this_property": ["r²SCAN single point (18 atoms, 216 k-points): 10 s on 4 vCPUs (AMD EPYC).", "r²SCAN single point, 60 runs: from 9 s (18 atoms, 216 k-points) to 59 s (108 atoms, 36 k-points) on 16 vCPUs (AMD EPYC), summing to 28 min.", "r²SCAN DFPT permittivity and Born charges with their ground state (18 atoms, 128 k-points, further k-points of its own for the field's response): 13 s on 16 vCPUs (AMD EPYC).", "phonopy, phonon spectrum and thermal properties from given force constants (18 atoms): 5 s on 4 vCPUs (AMD EPYC).", "phonopy, phonon density of states from given force constants (18 atoms): 4 s on 4 vCPUs (AMD EPYC).", "phonopy, phonon dispersion from given force constants (18 atoms): 2 s on 4 vCPUs (AMD EPYC).", "Together these used 7.5 vCPU-hours."]}}